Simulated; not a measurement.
{"formula": "TiSn(PO4)2", "space_group": "P2_1/m", "property": "electric field gradients and quadrupole couplings", "method": {"name": "r²SCAN", "program": "dft", "known_error": "In our tests on 74 crystals, 83 quadrupole couplings of various elements lay typically 10% from the measured ones, and within 25% four times in five, though small ones can be far off."}, "notes": ["The gradients are for atoms at rest. Vzz is the tensor's principal value of largest size. A coupling is the size of eQVzz/h, for the isotope's tabulated quadrupole moment Q (Stone, IAEA, INDC(NDS)-0833, 2021). A site's number counts its element's sites in the structure's order.", "Spin–orbit coupling is left out, which can move the gradients at and beside Sn. In our tests it moved some heavy elements' by next to nothing, and Bi's in Bi₂Se₃ by over half.", "The remaining notes are on the crystal's structure and ground state.", "The gap in r²SCAN is typically 20 to 30% too narrow, by our tests."], "structure": {"cell": {"a": 4.99, "b": 6.25, "c": 10.517, "beta": 100.52}, "sites": [["Ti", "2e", 0.1625, 0.25, 0.2021], ["Sn", "2e", 0.2719, 0.25, 0.6803], ["P", "2e", 0.8072, 0.25, 0.3752], ["P", "2e", 0.8806, 0.25, 0.8991], ["O", "2e", 0.1642, 0.25, 0.8662], ["O", "2e", 0.4986, 0.25, 0.3234], ["O", "2e", 0.867, 0.25, 0.5186], ["O", "2e", 0.9079, 0.25, 0.0488], ["O", "4f", 0.0543, 0.5675, 0.692], ["O", "4f", 0.28, 0.546, 0.1536]], "relaxed_in": "r²SCAN", "starting_structure": "a calculated one from the Alexandria database"}, "values": {"sites": {"Ti": {"Vzz_1e21_V_per_m2": 7.26, "asymmetry": 0.63, "Vzz_axis": "at 84° to its shortest bond (to O)", "isotope": "49Ti", "quadrupole_coupling_size_MHz": 43.4, "highest_NQR_line_MHz": 8.9}, "Sn": {"Vzz_1e21_V_per_m2": -22.4, "asymmetry": 0.19}, "P1": {"Vzz_1e21_V_per_m2": -4.26, "asymmetry": 0.37}, "P2": {"Vzz_1e21_V_per_m2": 1.7, "asymmetry": 0.28}, "O1": {"Vzz_1e21_V_per_m2": 9.56, "asymmetry": 0.63, "isotope": "17O", "quadrupole_coupling_size_MHz": 5.92, "highest_NQR_line_MHz": 1.66}, "O2": {"Vzz_1e21_V_per_m2": 9.17, "asymmetry": 0.01, "isotope": "17O", "quadrupole_coupling_size_MHz": 5.67, "highest_NQR_line_MHz": 1.7}, "O3": {"Vzz_1e21_V_per_m2": 8.21, "asymmetry": 0.03, "isotope": "17O", "quadrupole_coupling_size_MHz": 5.08, "highest_NQR_line_MHz": 1.53}, "O4": {"Vzz_1e21_V_per_m2": 8.85, "asymmetry": 0.33, "isotope": "17O", "quadrupole_coupling_size_MHz": 5.48, "highest_NQR_line_MHz": 1.61}, "O5": {"Vzz_1e21_V_per_m2": -7.54, "asymmetry": 0.67, "isotope": "17O", "quadrupole_coupling_size_MHz": 4.67, "highest_NQR_line_MHz": 1.31}, "O6": {"Vzz_1e21_V_per_m2": 9.71, "asymmetry": 0.27, "isotope": "17O", "quadrupole_coupling_size_MHz": 6.01, "highest_NQR_line_MHz": 1.78}}}, "ground_state": {"method": "r²SCAN", "program": "dft", "energy_above_hull_meV_per_atom": 73, "magnetic_order": "none"}, "run_times": {"this_property": ["r²SCAN single point with electric field gradients (24 atoms, 120 k-points): 11 s on 16 vCPUs (AMD EPYC)."]}}